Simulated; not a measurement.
{"formula": "Ba3CdTa2O9", "space_group": "P-3m1", "property": "point defect", "of": {"defect": "La on Ba's site", "site": ["Ba", "2d", "1/3", "2/3", 0.3369]}, "method": {"name": "r²SCAN supercell at one k-point, searched from several starting structures in PBEsol, relaxed in VASP, given its energies by single points in our DFT code, corrected for its size, and set against HSE06's band edges", "program": "VASP 6.6.1 for the supercells' structures, with our DFT code for their energies, our DFT code for the band edges and the permittivity, and pydefect 0.10.1 for the correction", "known_error": "Twenty donors' levels were 0.15 eV from measured ones on average, but the seven deeper than 0.1 eV were 0.4 off and the worst 1.4; formation energies were 0.5 eV off for Schottky and Frenkel pairs, nearly all in halides, and a like calculation of neutral oxygen vacancies was 0.8 eV off. All those tests but the oxygen vacancies' had VASP's energies for the supercells, and not our DFT code's. The cells weren't relaxed again in our DFT code, which would usually change the energies only slightly."}, "notes": ["Charges from +1 to −1 were calculated, in a supercell of 90 atoms whose images lie 10.2 Å apart. There, at one mean-value k-point, away from Γ, VASP relaxed eleven defect structures with PBEsol, and then, with r²SCAN, the best at each charge that the defect held. A relaxation stops, often at its first step in the second functional, once it is predicted to gain under 4 meV more in the first or 8 meV in the second, and that gain is counted. One that runs out of steps may have up to 50 meV left. The size correction (after Kumagai and Oba) uses a static permittivity of 32 to 52 by axis. Of two sites it is on the one that is lowest at a charge of +1, by 0.01 eV in PBEsol. Its other charges were started only there, and on another site its levels may differ.", "Only the nearest neighbours are listed, so longer bonds may be left out. In such a compound of Ta, HSE06's gap may be too wide as well as too narrow, and the levels' depths err with it. The edges' error also passes into the formation energies of charged states, and of those with a shallow or localised carrier.", "The remaining notes are on the crystal's structure and ground state.", "In a wide-gap oxide of Ti, V, Nb, Ta, Mo or W, the gap in r²SCAN is typically 0 to 15% below the measured edge of absorption, by our tests.", "With spin–orbit coupling a gap in r²SCAN is usually too narrow, so it needn't be nearer the real one than the gap without."], "caution": "Some of these results are doubtful; see the notes after them.", "structure": {"cell": {"a": 5.885, "c": 7.273}, "sites": [["Ba", "1a", 0, 0, 0], ["Ba", "2d", "1/3", "2/3", 0.3369], ["Cd", "1b", 0, 0, 0.5], ["Ta", "2d", "1/3", "2/3", 0.832], ["O", "3e", 0.5, 0, 0], ["O", "6i", 0.1767, 0.8233, 0.6864]], "relaxed_in": "r²SCAN", "starting_structure": "a calculated one from the Materials Project"}, "values": {"host_band_gap_eV": 5.09, "stable_charges": [1, 0], "further_charges_may_be_stable": true, "transition_levels": [{"charges": "+1/0", "above_valence_band_eV": null, "below_conduction_band_eV": null}], "formation_energy_with_fermi_level_at_valence_band_top_eV": {"+1": -2.38, "0": null}, "formation_energy_with_fermi_level_in_mid_gap_eV": 0.17, "growth_for_these_energies": {"favours_the_defect": "most", "chemical_potentials_from_elements_at_0_K_eV": {"La": -5.21, "Ba": -3.75}, "in_equilibrium_with": ["elemental Cd", "solid Ba₅Ta₄O₁₅ from the Materials Project", "solid La₃TaO₇ from the Materials Project", "solid LaTaO₄ from the Materials Project"]}, "unpaired_electrons": {"+1": 0, "0": 1}}, "ground_state": {"method": "r²SCAN", "program": "our DFT code", "energy_above_hull_meV_per_atom": 0, "magnetic_order": "none"}, "notes_on_the_results": {"notes": ["Aligned by the mean electrostatic potential, HSE06's valence-band top lies 0.74 eV below r²SCAN's, and its conduction-band bottom 0.28 eV above r²SCAN's, whose gap is 4.07 eV with the supercell's settings. These values leave out spin–orbit coupling, which narrows the ground state's gap by 0.14 eV. Unless it is said below, a deep level stays put while those edges move, so its depth changes by that edge's shift.", "The formation energies and levels are from single points in our DFT code with r²SCAN, at the same k-point, on the structures that VASP relaxed: the perfect cell's and the defect's at charges of +1 and 0, and also as the trapped electron distorts it. The elements' energies are our DFT code's too, as the chemical potentials are. The structures, the spins, the orbitals that decide which states count and the relaxation that follows a capture are VASP's. So are r²SCAN's own gap and band edges above.", "It isn't known whether the defect can turn negative.", "At a charge of +1, it has 10 O at 2.52 to 3.15 Å, where Ba had 12 O at 2.95 to 3.00 Å (of which 2 O are now 3.23 Å away). At a charge of 0 the defect has the localised electron. 96% of its orbital is on one La. The La's 12 bonds to O, of 2.52 to 3.23 Å, change by between −0.16 and +0.29 Å.", "The following capture's numbers are only for information, and aren't settled, since the energy of one of its two charges isn't. At a charge of 0 the defect can capture a hole from the valence-band top, which frees 4.30 eV. The atoms then move, by 3.3 amu^½ Å in mass-weighted distance, and give 0.97 eV to phonons, so the emission peaks at 3.33 eV. Of that relaxation, 0.35 eV is the correction for the cell's size, mostly for the ions' polarisation beyond it. The motion and its forces are only those within the cell. By the forces that set off that motion, the phonons' mean energy is 47 meV, and so the Huang–Rhys factor is 21. That makes the band 0.51 eV wide at half its height in the cold, and 0.59 eV at 300 K. The two states' parabolas cross 2.8 eV up, which is the classical barrier to capture without light. Any error in HSE06's gap passes into these energies.", "Where La has a partly filled d or f shell, its levels are less sure, since r²SCAN misplaces such a shell. At a charge of −1 the extra electrons spread widely from each of the search's usual starting structures that settled in PBEsol, whose conduction band lies too low. So four distorted starting structures were relaxed again at a k-point where that band lies 0.16 eV higher. None gave a settled structure with those electrons localised in the gap. A DX centre isn't ruled out.", "At a charge of 0 the electron settles on La, whose empty 4f levels r²SCAN puts too low, so that charge's energy and levels aren't settled.", "These numbers aren't settled, and are only for information. With the Fermi level at the valence-band top, the formation energy came out at 1.92 eV at a charge of 0. A localised carrier's energy is from an orbital of the distorted cell without it, and moves with its band edge from r²SCAN to HSE06. Counted from the valence-band top, the runs put the level (+1/0) at 4.30 eV.", "O₂ is taken as no richer than at 1000 K and 1 bar, and all else is at 0 K. With the Fermi level less than 2.38 eV above the valence-band top its energy is below zero, so it would form until it had pushed the Fermi level back.", "Since r²SCAN puts La's 4f levels too low, the charge of 0 may not be stable at all."]}, "run_times": {"this_property": ["Our DFT code, r²SCAN single point (15 atoms, 4×4×4 k-mesh): 4 s on 4 vCPUs (AMD EPYC 9R45).", "Our DFT code, HSE06 single point with band energies (15 atoms, 36 k-points, bands at 3 k-points): 76 s on 16 vCPUs (Intel Xeon).", "Our DFT code, r²SCAN single point with band energies (15 atoms, 100 k-points, bands at 4 k-points): 16 s on 4 vCPUs (Intel Xeon).", "Our DFT code, r²SCAN DFPT Γ-point phonons, permittivity and Born charges with their ground state (15 atoms, 4×4×4 k-mesh, further k-points of its own for the field's response): 34 s on 16 vCPUs (AMD EPYC).", "pydefect, finite-size charge corrections, 19 runs: 1 to 4 s each on 4 vCPUs, summing to 51 s.", "Our DFT code, r²SCAN single point, 4 runs (90 atoms, 1 k-point): from 57 s to 2.4 min (spin-polarised) on 4 vCPUs (Intel Xeon), summing to 6.1 min.", "Our DFT code, r²SCAN single point with band energies (15 atoms, 100 k-points, bands at 16 k-points): 23 s on 4 vCPUs (Intel Xeon).", "Its runs, timed or not, include those on the perfect crystal, and any on an element, but not those behind its hull of competing phases."]}}